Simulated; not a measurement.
{"fragment": "SiH2", "formula": "SiH2", "face": "CoSi(100)", "about": "Part of a network of reactions for the thermal atomic layer deposition of CoSi on itself. The slab was cut from the crystal at rev-vdW-DF2's lattice (a = 4.419 Å), and is 7.5 Å thick, with its lowest 50% of atoms held and Co and Si outermost. In rev-vdW-DF2 it had the lowest surface energy, by only 1 to 3%, of 29 endings of 6 low-index faces that aren't polar, each in its smallest cell, at chemical potentials midway between those of the film's equilibria with its two neighbouring solids. In rev-vdW-DF2's tests of this slab with Cl, CO and an adatom, a finer k-mesh than the energies' moved an energy of adsorption by up to 0.008 eV (0.5%), a wider cell (where the site was the same) by 0.005 eV (0.3%), and more held layers by 0.01 eV (0.7%), where the percentages are of those energies' mean size. The clean slab has no moment in rev-vdW-DF2, but r²SCAN+rVV10 has a magnetic state that is 20 meV an atom lower, which isn't used.", "method": "Plane-wave PAW DFT. rev-vdW-DF2 made the structures and vibrations, from starts that learned potentials proposed, and r²SCAN+rVV10, optB88-vdW and RPBE are single points on those structures. optB88-vdW is close kin to rev-vdW-DF2, so their agreement shows little, and RPBE has no dispersion, so it binds large fragments too weakly. A star marks what is adsorbed. Each fragment is alone in its cell on a clean face, where a film that grows is crowded and rough. Energies are electronic, with no zero-point energy unless they say so. The slab is Co48Si48, with its lowest 48 atoms held, in a cell of 1.17 nm² by 22.5 Å, with a dipole correction. Its k-mesh is 2×2 shifted for structures and 3×3 for energies, which are extrapolated from a Gaussian smearing of 0.2 eV. Each energy had a search for lower electronic states. rev-vdW-DF2's also tested for a magnet, and the other methods have spin only where it found one. Free molecules and solids were relaxed in rev-vdW-DF2 too, in cells and meshes of their own, and each method has one cutoff for them and the slab. Atoms count as bonded within 1.22 times the sum of their covalent radii plus 0.1 Å, and hollows of different stacking aren't told apart. Wavenumbers are with the slab held still, so by the reduced mass the stretch of a bond to one of its atoms is too low, by up to about half where that atom is much the lighter.", "search": "The learned potential PET-MAD relaxed 32 starts, which were made by docking it at random sites. It then tried 16 changes to the lowest. Another learned potential relaxed 96 more starts. DFT relaxed 4 of the proposed structures.", "known_errors": ["Against 9 binding energies of H, O and small molecules on Ru, Rh and Ir, derived from measurements, the mean absolute error was 0.33 eV (29% of the mean size) in rev-vdW-DF2, 0.49 (43%) in r²SCAN+rVV10, 0.33 (29%) in optB88-vdW and 0.29 (25%) in RPBE. In rev-vdW-DF2, all of them were too strong. RPBE's error is mostly that of NH₃ and two alkanes, which it binds too weakly or not at all. In rev-vdW-DF2, 7 differences between them of over 0.2 eV (0.61 on average) were 25% off, and 100% had the right sign. So rev-vdW-DF2 missed our pass mark (0.2 eV and 25%, with differences under 50% off and 85% right in sign). Trends between faces are barely tested. No measured case had a halogen, a precursor or a large ligand, or was on Mo or a compound.", "A random 75 early fragments were searched again, about three times as hard and from another seed. In rev-vdW-DF2 that found a state over 0.1 eV lower (3% of a mean formation energy) in 6 of them, by at most 0.8 eV. The larger ones among them had had about 50 to 65 starts on PET-MAD, where later ones have 112."], "first_starts_that_became_something_else_on_PET-MAD": {"SiH* + H*": 7, "2 H* + Si*": 1}, "formation_energy_eV": {"reaction": "SiH4(g) → SiH2* + H2(g)", "rev-vdW-DF2": -0.95, "r²SCAN+rVV10": -1.18, "optB88-vdW": -0.74, "RPBE": -0.47, "range": "0.71 eV, 85% of their mean size (0.44 eV without RPBE)", "signs": "agree"}, "in_rev-vdW-DF2": {"bonded": "Si to 2 Co and 1 Si; H to 1 Co", "bonds_to_the_slab_Å": {"Si1–Co(s)": [2.23, 2.25], "Si1–Si(s)": [2.31], "H2–Co(s)": [1.59]}, "own_bonds_Å": {"Si1–H2": 1.76, "Si1–H3": 1.49}, "bader_charge_e": 0.16, "bader_charges_e": {"Si1": 1.18, "H2": -0.41, "H3": -0.61}, "work_function_eV": {"clean": 4.79, "with_it": 4.67}, "d_band_centre_of_the_bonded_atoms_when_clean_eV": -1.2, "largest_move_of_a_slab_atom_Å": 0.25, "wavenumbers_cm-1": "181 216 369 427 480 553 888 1626 2161", "poses_and_their_eV_above_it_on_the_structures_mesh": [["Si to 2 Co and 1 Si; H to 1 Co", 0.0], ["Si to 2 Co and 1 Si; H to 1 Co", 0.05], ["Si to 2 Co and 3 Si; H to 1 Co", 0.07], ["Si to 3 Co and 2 Si; H to 1 Co", 0.39]], "structure_Å": "Si1 0.00 0.00 1.24; H2 -1.46 0.93 1.57; H3 0.57 0.00 2.61; Co(s) 0.72 0.09 -0.86; Si(s) -0.96 -1.67 -0.04; Co(s) -1.78 0.66 0.03"}, "run_times": ["a search for a fragment's poses with the learned potential PET-MAD (99 atoms): 199 s on 16 vCPUs (AMD EPYC).", "relaxations with a learned potential, and not DFT (99 atoms): 14 s on one shared H100.", "rev-vdW-DF2 relaxation of a slab, 5 runs (96 to 99 atoms): 26 to 110 s each on 16 vCPUs (AMD EPYC, Intel Xeon).", "rev-vdW-DF2 single point on a slab, with a search for lower electronic states, 3 runs (96 to 99 atoms): 20 to 599 s each on 16 vCPUs (AMD EPYC).", "r²SCAN+rVV10 single point on a slab, with a search for lower electronic states, 2 runs (96 to 99 atoms): 140 to 176 s each on 16 vCPUs (AMD EPYC).", "optB88-vdW single point on a slab, with a search for lower electronic states, 2 runs (96 to 99 atoms): 38 to 76 s each on 16 vCPUs (AMD EPYC).", "RPBE single point on a slab, with a search for lower electronic states, 2 runs (96 to 99 atoms): 33 to 49 s each on 16 vCPUs (AMD EPYC).", "rev-vdW-DF2 force constants of an adsorbate by finite differences in the DFT code (99 atoms): 307 s on 16 vCPUs (AMD EPYC)."]}